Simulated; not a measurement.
{"formula": "BaSrO2", "space_group": "R-3m", "property": "point defect", "of": {"defect": "Tm on Sr's site"}, "method": {"name": "HSE06 supercell at one k-point, with the atoms held where r²SCAN left them after a search in PBEsol, and corrected for its size, with the 4f electrons of Tm held in the core, as many as Tm³⁺ has", "program": "VASP 6.6.1, with our DFT code for the band gap and the permittivities, and pydefect 0.10.1 for the correction", "known_error": "This sort of defect wasn't checked systematically, but donors' levels deeper than 0.1 eV were 0.3 eV from measured ones on average, and anion vacancies' 0.5 eV; any level at which the 4f shell of Tm gains or loses an electron is missing, and so is any charge that needs one."}, "notes": ["Charges from +1 to −1 were calculated, in a supercell of 48 atoms whose images lie 10.0 Å apart. There, at one mean-value k-point, away from Γ, VASP relaxed nine defect structures with PBEsol, and then, with r²SCAN, the best at each charge that the defect held. A relaxation stops, often at its first step in the second functional, once it is predicted to gain under 4 meV more in the first or 8 meV in the second, and that gain is counted. One that runs out of steps may have up to 50 meV left. The size correction (after Kumagai and Oba) uses a static permittivity of 28 to 29 by axis.", "Only the nearest neighbours are listed, so longer bonds may be left out.", "The remaining notes are on the crystal's structure and ground state.", "The gap in r²SCAN is typically 20 to 30% too narrow, by our tests."], "caution": "Some of these results are doubtful; see the notes after them.", "values": {"host_band_gap_eV": 4.0, "stable_charges": [1, 0], "transition_levels": [{"charges": "+1/0", "above_valence_band_eV": 4.0, "below_conduction_band_eV": 0.0, "kind": "shallow donor"}]}, "structure": {"cell": {"a": 3.775, "c": 18.621}, "sites": [["Ba", "3a", 0, 0, 0], ["Sr", "3b", 0, 0, 0.5], ["O", "6c", 0, 0, 0.2448]], "relaxed_in": "r²SCAN", "starting_structure": "a calculated one from the Materials Project"}, "ground_state": {"method": "r²SCAN", "program": "our DFT code", "energy_above_hull_meV_per_atom": 23, "magnetic_order": "none"}, "notes_on_the_results": {"notes": ["VASP then ran HSE06 on two of the defect's structures and on the perfect cell, with the atoms held. Those are the states that were stable in r²SCAN or might become so, and the hybrid hasn't tested any other charge. The valence-band top is the perfect cell's highest level, moved by r²SCAN's step from its k-point to the true top, and the gap of 4.0 eV is HSE06's by our DFT code.", "As the Fermi level rises through the gap, the defect's charge goes from +1 to 0. (+1/0) is shallow: no deeper state of its electron was found, and a hydrogen-like model with a calculated band mass of 0.5 free-electron masses binds it by under 0.01 eV. No negative state was found to be stable in the gap.", "Counting from the valence-band top, the study from r²SCAN's energies, in the same gap, has (+1/0) shallow, under 0.01 eV from the conduction-band bottom by a hydrogen-like model.", "At a charge of +1, it has 6 O at 2.34 Å, where Sr had 6 O at 2.62 Å.", "In HSE06 some of the charge is in a band at a charge of 0, so that state is left out.", "The 4f electrons of Tm are held in the core, so any band edge, level or trapping that they would bring is left out. At a charge of −1 the extra electrons spread widely from each of the search's usual starting structures that settled in PBEsol, whose conduction band lies too low. So three distorted starting structures were relaxed again at a k-point where that band lies 0.52 eV higher. None gave a settled structure with those electrons localised in the gap. A DX centre isn't ruled out.", "These further numbers aren't settled. A state at a charge of 0 isn't counted, since some of the charge is in a band. If it is counted, then by HSE06's own states, at +1 and 0, (+1/0) lies 0.07 eV inside the conduction band. The energy of so spread an electron depends on the cell. At its one k-point, the perfect crystal's lowest empty level lies 0.33 eV above the conduction-band bottom, and the electron gains up to 0.14 eV by exchange with itself.", "A shallow level's depth isn't the hybrid's own, since the model takes its mass and permittivity from the study in r²SCAN. HSE06 often makes so wide a gap too narrow, by a few tenths of an eV or, in the widest, by over 2 eV, so levels may lie further from one edge or both than is given, and one just inside the true gap may be missed.", "The remaining notes are on the crystal's structure and ground state.", "Learned potentials relaxed some other structures of this formula and put them higher, and DFT didn't calculate them, so one may still be lower."]}, "run_times": {"this_property": ["Our DFT code, r²SCAN single point (4 atoms, 108 k-points): 3 s on 4 vCPUs (Intel Xeon 6975P-C).", "Our DFT code, HSE06 single point (4 atoms, 64 k-points): 4 s on 16 vCPUs (AMD EPYC).", "Our DFT code, r²SCAN single point with band energies (4 atoms, 256 k-points, bands at 4 k-points): 4 s on 4 vCPUs (AMD EPYC 9R45).", "Our DFT code, r²SCAN DFPT Γ-point phonons, permittivity and Born charges with their ground state (4 atoms, 108 k-points, further k-points of its own for the field's response): 30 s on 4 vCPUs (Intel Xeon Platinum 8259CL).", "pydefect, finite-size charge corrections, 9 runs: 1 to 3 s each on 4 vCPUs, summing to 18 s.", "Its runs, timed or not, include those on the perfect crystal, and the semilocal search for the defect's structures."]}}